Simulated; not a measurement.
{"formula": "CsAcGeO4", "space_group": "P2_1/m", "property": "orbital make-up of the electronic states", "method": {"name": "r²SCAN, with Löwdin's projections of the states", "program": "our DFT code", "known_error": "In our tests on 61 crystals, our DFT code and VASP agreed within 0.05 eV on a centre and 1 point on a share nine times in ten, but another choice of orbitals often changes a share by 10 to 60% of itself, and typically moves a centre by 0.1 eV, or by 0.3 for an early metal's d and 0.7 for a metal's p."}, "notes": ["Our DFT code projects the states on free atoms' orbitals, made orthogonal by Löwdin's method, and our own script averages over energy, so counts and shares are approximate.", "A shell's centre is the mean energy of the middle 80% of its filled states, over all its element's atoms, and its marks are the means around their 10% and 90% points. Its count includes its share of the bonds, so a formally empty shell has one too.", "What a shell has below the lowest energy that is counted, as in the 2s bands of N, O and F, is left out, so its count can be short.", "Energies are from the valence-band top, and states are counted down to −12 eV, or −17 for Cs 5p and Ge 4s. A shell may have gaps between its marks, so its centre is a mean and needn't be a level. Weight in a distant band can pull a mark far out, and the centre too.", "The shares of the highest filled and the lowest empty state are means over any states that are degenerate with them. Those within 0.3 eV can differ, since a flatter band nearby can outweigh that state.", "The empty d shell of Cs isn't projected on, so the other atoms' shares take in part of that weight.", "The d shell of Ac is wide enough to take in part of the neighbours' states, so its weight in the filled states can be too high.", "The f shell of Ac is empty in the free atom, so its count is mixed in from other states, and its weight in the filled states depends much on the projection.", "These states are calculated without spin–orbit coupling, which would split Cs 5p.", "The remaining notes are on the crystal's structure and ground state.", "The gap in r²SCAN is typically 20 to 30% too narrow, by our tests."], "caution": "Some of these results are doubtful; see the notes after them.", "values": {"filled_shells": {"Cs 5p": {"electrons_per_atom": 5.9, "centre_eV": -6.63, "lower_mark_eV": -6.8, "upper_mark_eV": -6.1}, "Ac 6d": {"electrons_per_atom": 1.1, "centre_eV": -1.97, "lower_mark_eV": -4.6, "upper_mark_eV": -0.7}, "Ac 5f": {"electrons_per_atom": 0.4, "centre_eV": -1.73, "lower_mark_eV": -5.6, "upper_mark_eV": -0.3}, "Ge 4s": {"electrons_per_atom": 0.5, "centre_eV": -5.74, "lower_mark_eV": -6.7, "upper_mark_eV": -5.7}, "Ge 4p": {"electrons_per_atom": 1.0, "centre_eV": -2.98, "lower_mark_eV": -3.9, "upper_mark_eV": -2.4}, "O 2p": {"electrons_per_atom": 5.0, "centre_eV": -1.37, "lower_mark_eV": -3.9, "upper_mark_eV": -0.2}}, "shares_within_0.3_eV_of_the_valence_band_top_percent": {"O 2p": 93, "Ac 5f": 2, "Ac 6d": 1, "the rest": 4}, "shares_within_0.3_eV_of_the_conduction_band_bottom_percent": {"O 2p": 8, "Ge 4s": 7, "Ac 5f": 2, "Ac 6d": 1, "the rest": 82}, "shares_of_the_highest_filled_state_percent": {"O 2p": 98, "the rest": 2}, "shares_of_the_lowest_empty_state_percent": {"Ge 4s": 6, "O 2p": 6, "Ac 5f": 2, "Ac 6d": 1, "the rest": 85}}, "structure": {"cell": {"a": 6.216, "b": 5.932, "c": 8.124, "beta": 105.91}, "sites": [["Cs", "2e", 0.2093, 0.25, 0.4316], ["Ac", "2e", 0.2673, 0.25, 0.9457], ["Ge", "2e", 0.7341, 0.25, 0.8348], ["O", "2e", 0.9095, 0.25, 0.6996], ["O", "2e", 0.9126, 0.25, 0.047], ["O", "4f", 0.4496, 0.5185, 0.1816]], "relaxed_in": "r²SCAN", "starting_structure": "a calculated one from the Alexandria database"}, "ground_state": {"method": "r²SCAN", "program": "our DFT code", "energy_above_hull_meV_per_atom": 34, "magnetic_order": "none"}, "notes_on_the_results": {"notes": ["The highest energy at which Cs 5p holds most of the states is −6.30 eV, and the next band begins 0.45 eV above that.", "The rest of the states lies in shells that aren't named, such as most elements' outer s, or in no orbital, as between the atoms. At the conduction-band bottom it is so large that the named shells are a poor description. Most metals' empty p shells aren't projected on, so their neighbours' counts and shares take in part of that weight."]}, "run_times": {"this_property": ["Our DFT code, r²SCAN single point with density of states (14 atoms, 100 k-points, 700-point k-mesh for the density of states): 59 s on 16 vCPUs (Intel Xeon)."]}}